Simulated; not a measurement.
{"material": "amorphous Si₅₆Al₃₂Zr₁₂ oxide", "nominal_atomic_percent": {"Al": 11.27, "O": 64.79, "Si": 19.72, "Zr": 4.23}, "how_its_cells_were_made": "The learned potential PET-MAD-S 1.6 cooled 6 melts of about 100 atoms (starting temperature 4000 to 4500 K) at 88 to 99 K/ps, with its pressure corrected to DFT's, to 45% of their starting temperature, and then to 300 K in a few ps. VASP, in r²SCAN+rVV10 without spin, then relaxed each glass's atoms and volume at 0 K. Springs kept the hot anions from pairing. So fast a quench leaves more disorder than a real glass has, and the composition may really crystallise or unmix.", "cell": "Number 2 of 6. One cell's values scatter about the glass's.", "atoms_in_the_cell": {"Al": 10, "O": 63, "Si": 19, "Zr": 5}, "structure": {"method": "A learned potential's quench, last relaxed in r²SCAN+rVV10 by our DFT code.", "cubic_cell_side_angstrom": 10.959, "positions_angstrom": {"Al": [[5.96, 7.7, 10.3], [4.9, 2.15, 5.59], [3.95, 3.61, 2.8], [9.82, 2.49, 0.05], [1.36, 8.56, 9.95], [9.77, 1.99, 5.71], [6.94, 2.93, 2.03], [10.1, 10.35, 0.9], [5.54, 4.26, 6.8], [2.21, 5.49, 9.49]], "O": [[0.79, 5.72, 1.93], [10.12, 5.51, 4.16], [9.75, 7.27, 2.07], [6.3, 3.34, 5.41], [8.48, 1.0, 6.37], [5.45, 3.77, 2.06], [0.9, 4.62, 8.19], [5.02, 6.67, 2.18], [8.93, 7.63, 5.1], [10.63, 10.02, 2.61], [10.42, 0.99, 0.46], [6.05, 0.94, 10.81], [3.93, 1.65, 2.58], [8.37, 10.19, 0.79], [10.8, 9.7, 6.29], [4.35, 5.37, 6.07], [10.24, 2.99, 9.42], [4.46, 8.79, 7.98], [2.45, 6.42, 7.68], [3.73, 3.21, 4.62], [6.57, 1.26, 2.52], [2.66, 9.66, 9.79], [5.38, 6.07, 10.47], [8.02, 3.69, 3.23], [1.43, 0.91, 2.32], [7.94, 2.73, 0.4], [8.91, 8.39, 7.51], [3.73, 4.5, 9.19], [2.59, 7.75, 2.5], [4.22, 7.56, 4.6], [6.16, 5.07, 8.14], [9.55, 10.73, 8.43], [2.29, 8.63, 6.17], [10.51, 3.71, 1.23], [4.32, 0.41, 8.69], [6.93, 7.7, 3.54], [4.62, 2.76, 7.19], [5.21, 9.34, 10.35], [2.27, 3.36, 2.0], [3.38, 5.33, 3.52], [1.47, 10.4, 4.4], [10.91, 6.49, 6.49], [0.46, 7.92, 4.38], [3.03, 1.61, 0.11], [1.66, 4.3, 10.68], [6.6, 7.92, 6.26], [5.75, 3.28, 9.94], [1.87, 6.95, 10.33], [1.84, 2.26, 8.64], [8.94, 3.54, 5.64], [7.05, 10.2, 7.76], [1.79, 4.87, 5.63], [0.33, 9.07, 0.39], [7.25, 5.59, 5.09], [7.67, 1.64, 8.85], [5.08, 0.71, 4.72], [7.58, 5.75, 1.77], [6.89, 7.74, 8.89], [0.3, 8.64, 8.63], [0.03, 2.43, 6.86], [10.49, 1.31, 4.23], [5.11, 10.16, 2.45], [6.72, 8.07, 0.9]], "Si": [[1.04, 9.2, 5.37], [7.71, 4.02, 4.81], [4.12, 9.84, 9.19], [3.27, 4.72, 5.06], [2.58, 1.7, 1.62], [0.42, 0.26, 3.44], [3.81, 6.99, 3.17], [10.31, 6.84, 5.02], [5.19, 0.64, 3.13], [5.32, 4.83, 9.49], [1.22, 5.63, 6.96], [8.18, 0.44, 7.82], [6.9, 2.11, 10.18], [1.1, 4.34, 1.17], [10.17, 9.36, 7.77], [7.32, 8.59, 7.64], [6.61, 6.98, 2.1], [7.39, 7.21, 5.0], [0.41, 2.96, 8.3]], "Zr": [[3.87, 7.6, 6.57], [6.48, 10.25, 0.92], [9.5, 5.36, 2.29], [0.63, 7.94, 2.05], [3.65, 2.18, 9.22]]}}, "density": {"method": "The volume that VASP's r²SCAN+rVV10 gave after the learned potential's quench.", "known_error": "It was 4% from the measured density (root mean square) in 45 oxide glasses and dense films.", "g_per_cm3": 2.86}, "thermal_conductivity": {"method": "Calculated by the harmonic theory of Allen and Feldman, in r²SCAN+rVV10 without spin, by our plane-wave PAW DFT code. That relaxed the cell's atoms again at its volume, to 0.003 eV/Å, and found its force constants by perturbation theory, at 500 eV and Γ. They were interpolated to 4×4×4 wavevectors, with the long-ranged forces of the Born charges. A mode's diffusivity sums its couplings to the others by the heat flux, and we gave that sum's delta function a Gaussian's standard deviation of 1.5 meV, which is four spacings of the lower half of the modes. The modes have Bose–Einstein statistics, and the structure is frozen at every temperature. Anharmonicity, the long free paths of sound waves, any electrons' heat and a film's interfaces are left out.", "known_error": "It usually reads low, and it failed its check on films. For about 55 bulk oxide glasses at room temperature, it gave a median 0.8 of the measured value, and 0.65 to 1.1 for eight in ten. About a quarter of those were measured as diffusivities, which we multiplied by our own heat capacities. For 19 oxide and nitride films the median was 0.8 too, but that range was 0.5 to 1.6, and it predicted the changes between one laboratory's films no better than assuming none. In–Zn and In–Ga–Zn oxides read 0.45 to 0.75, and no oxide of Hf or Zr could be checked. Other temperatures are nearly unchecked, and the cold values can be much lower still, as Si₃N₄'s was at 100 K.", "at_300_k_w_per_m_k": 0.864, "along_x_y_and_z_at_300_k_w_per_m_k": [0.872, 0.798, 0.92], "by_temperature_w_per_m_k": {"100 K": 0.424, "150 K": 0.596, "200 K": 0.714, "250 K": 0.8, "300 K": 0.864, "400 K": 0.95, "500 K": 1.0, "600 K": 1.04}}, "dielectric_response": {"method": "Perturbation theory in r²SCAN+rVV10 by our DFT code, on a shifted 2×2×2 mesh, with the ions' part from the harmonic modes at Γ. One soft mode can dominate that part in a cell.", "known_error": "These weren't themselves checked against measurements. In 356 oxide cells both constants were a median 2% above those of a method in VASP, whose static constant erred by about 25% against measured oxides. That one was 1.6 to 1.8 times too high for five of nine films with much La or Zr, and only 0.4 to 0.6 of the four highest measured constants, those of Nb₂O₅, SrTa₂O₆, LaLuO₃ and a bismuth borate.", "electronic_dielectric_constant": 2.6, "static_dielectric_constant": 6.22, "mean_born_charges_e": {"Al": 2.75, "O": -1.78, "Si": 3.28, "Zr": 4.41}}, "run_times": ["r²SCAN+rVV10 relaxation, perturbation theory with a field and Allen–Feldman sums in our DFT code (97 atoms): 418 s on 16 vCPUs (AMD EPYC)."]}